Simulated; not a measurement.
{"formula": "Cs2Al2Sb2O7", "space_group": "P-3m1", "property": "phonon spectrum", "method": {"name": "harmonic phonons by finite displacements in r²SCAN", "program": "The DFT code for the forces and phonopy 4.13 for the interpolation, with our own scripts for the force constants and sums", "known_error": "In our tests of r²SCAN on insulators without moments, the highest optical frequency at Γ, without any longitudinal shift, was typically 1.3% from the measured one (91 crystals) and the entropy at 298 K 1.2% (62), with nine in ten within about 6 and 4%, but one soft polar mode was 30% too low."}, "notes": ["The force constants are from frozen waves at 4 distinct wavevectors, on a superlattice that is at least 11 Å across.", "The LO–TO splitting is from Born charges and ε∞ found by perturbation theory with r²SCAN.", "The optical frequencies at Γ are without the shift of the longitudinal modes.", "The sums over the modes are given whether or not the crystal survives to each temperature, and leave out anharmonicity and thermal expansion.", "An instability between the calculated wavevectors could be missed, as could a weak one to a uniform strain.", "The Debye temperature is that of a Debye spectrum with the same mean frequency, and can lie far from the usual one, which rests on the sound waves.", "The dispersion's lines are in the reciprocal axes of the conventional cell, and run from Γ up to the wave that doubles the primitive cell. A point with * is interpolated, which is least sure for the lowest branches, and can make a real mode imaginary. At ζ = 0 the longitudinal modes have their shift for that direction.", "The values leave out spin–orbit coupling.", "The remaining notes are on the crystal's structure and ground state.", "The gap in r²SCAN is typically 20 to 30% too narrow, by our tests."], "values": {"has_imaginary_modes": false, "highest_frequency_cm-1": 1036, "optical_frequencies_at_gamma_cm-1": [45, 45, 73, 81, 81, 87, 94, 94, 106, 106, 123, 140, 141, 230, 233, 233, 262, 262, 346, 346, 369, 369, 426, 510, 510, 514, 514, 532, 665, 710, 710, 710, 710, 796, 809, 1018], "highest_longitudinal_frequency_at_gamma_cm-1": 1036, "frequencies_at_zone_boundary_cm-1": {"A": [26, 26, 35, 35, 49, 66, 82, 82, 84, 94, 94, 107, 107, 130, 141, 141, 233, 233, 234, 262, 262, 347, 347, 368, 368, 427, 512, 512, 513, 513, 581, 664, 710, 710, 711, 711, 798, 809, 1036], "M": [44, 56, 57, 59, 72, 73, 80, 85, 87, 100, 109, 115, 137, 163, 193, 193, 207, 250, 250, 274, 288, 314, 341, 350, 394, 404, 506, 515, 519, 536, 546, 630, 709, 710, 755, 789, 806, 823, 1010], "L": [47, 55, 56, 56, 72, 72, 79, 90, 92, 99, 107, 110, 138, 163, 191, 194, 207, 250, 250, 280, 286, 314, 339, 350, 389, 406, 514, 517, 517, 533, 551, 622, 709, 710, 759, 785, 809, 817, 1012]}, "dispersion_cm-1": {"(ζ, 0, 0)": {"ζ = 0": [0, 0, 0, 45, 45, 73, 81, 84, 87, 94, 94, 106, 123, 124, 140, 141, 230, 233, 233, 262, 266, 346, 346, 369, 404, 426, 510, 510, 514, 515, 532, 665, 710, 711, 711, 796, 807, 809, 1018], "ζ = 1/4*": [25, 42, 58, 62, 69, 74, 79, 90, 91, 93, 105, 108, 114, 150, 167, 170, 197, 239, 259, 265, 271, 333, 353, 360, 392, 416, 511, 513, 517, 530, 532, 647, 710, 710, 733, 794, 803, 819, 1014], "ζ = 1/2": [44, 56, 57, 59, 72, 73, 80, 85, 87, 100, 109, 115, 137, 163, 193, 193, 207, 250, 250, 274, 288, 314, 341, 350, 394, 404, 506, 515, 519, 536, 546, 630, 709, 710, 755, 789, 806, 823, 1010]}, "(ζ, ζ, 0)": {"ζ = 0": [0, 0, 0, 45, 45, 73, 81, 84, 87, 94, 94, 106, 123, 124, 140, 141, 230, 233, 233, 262, 266, 346, 346, 369, 404, 426, 510, 510, 514, 515, 532, 665, 710, 711, 711, 796, 807, 809, 1018], "ζ = 1/3*": [32, 54, 54, 76, 76, 89, 91, 91, 92, 112, 112, 129, 148, 148, 168, 208, 208, 235, 253, 284, 284, 334, 334, 368, 379, 379, 499, 531, 531, 536, 536, 627, 714, 714, 759, 792, 809, 809, 1009], "ζ = 1/2": [44, 56, 57, 59, 72, 73, 80, 85, 87, 100, 109, 115, 137, 163, 193, 193, 207, 250, 250, 274, 288, 314, 341, 350, 394, 404, 506, 515, 519, 536, 546, 630, 709, 710, 755, 789, 806, 823, 1010]}, "(0, 0, ζ)": {"ζ = 0": [0, 0, 0, 45, 45, 73, 81, 81, 94, 94, 104, 106, 106, 123, 140, 141, 232, 233, 233, 262, 262, 346, 346, 369, 369, 426, 510, 510, 514, 514, 582, 665, 710, 710, 711, 711, 797, 809, 1036], "ζ = 1/4*": [16, 16, 29, 42, 42, 72, 81, 81, 94, 94, 94, 107, 107, 127, 141, 141, 233, 233, 233, 262, 262, 347, 347, 368, 368, 427, 511, 511, 514, 514, 582, 664, 710, 710, 711, 711, 798, 809, 1036], "ζ = 1/2": [26, 26, 35, 35, 49, 66, 82, 82, 84, 94, 94, 107, 107, 130, 141, 141, 233, 233, 234, 262, 262, 347, 347, 368, 368, 427, 512, 512, 513, 513, 581, 664, 710, 710, 711, 711, 798, 809, 1036]}}, "density_of_states": {"bin_width_cm-1": 100, "percent_of_modes": [25, 16, 12, 11, 2, 13, 3, 11, 5, 0, 3]}, "mean_frequency_cm-1": 346, "mean_frequency_by_element_cm-1": {"Cs": 73, "Al": 478, "Sb": 166, "O": 437}, "debye_temperature_of_the_mean_frequency_K": 663, "widest_gap_cm-1": 186, "branch_groups": [{"branches": 21, "range_cm-1": [0, 288], "kinetic_energy_percent": {"O": 40, "Cs": 29, "Sb": 25}}, {"branches": 5, "range_cm-1": [314, 427], "kinetic_energy_percent": {"O": 75, "Al": 23}}, {"branches": 5, "range_cm-1": [499, 582], "kinetic_energy_percent": {"O": 60, "Al": 29, "Sb": 11}}, {"branches": 1, "range_cm-1": [622, 665], "kinetic_energy_percent": {"Al": 61, "O": 36}}, {"branches": 6, "range_cm-1": [709, 823], "kinetic_energy_percent": {"O": 80, "Al": 18}}, {"branches": 1, "range_cm-1": [1009, 1036], "kinetic_energy_percent": {"O": 80, "Al": 20}}], "zero_point_energy_meV_per_atom": 64.3, "vibrational_free_energy_meV_per_atom": {"50 K": 64, "100 K": 60, "200 K": 46, "298 K": 24, "600 K": -81, "1000 K": -274}, "vibrational_entropy_J_per_K_mol_atoms": {"50 K": 3.6, "100 K": 9.2, "200 K": 18.2, "298 K": 25.2, "600 K": 40.1, "1000 K": 52.2}, "isochoric_heat_capacity_J_per_K_mol_atoms": {"50 K": 5.9, "100 K": 10.4, "200 K": 15.8, "298 K": 19.1, "600 K": 22.9, "1000 K": 24.2}, "isochoric_specific_heat_at_298_K_J_per_g_K": 0.367, "mean_on_site_force_constant_N_per_m": {"Cs": 47, "Al": 448, "Sb": 382, "O": 244}, "rms_displacement_along_one_axis_at_298_K_Å": {"Cs": 0.124, "Al": 0.097, "Sb": 0.099, "O": 0.121}, "rms_displacement_along_one_axis_at_0_K_Å": {"Cs": 0.044, "Al": 0.046, "Sb": 0.038, "O": 0.064}, "rms_displacement_by_axis_at_298_K_Å": {"Cs": {"c": 0.138, "perpendicular to c": 0.116}, "Al": {"c": 0.122, "perpendicular to c": 0.081}, "Sb": {"c": 0.108, "perpendicular to c": 0.094}, "O": {"c": 0.139, "perpendicular to c": 0.112}}}, "structure": {"cell": {"a": 5.726, "c": 8.96}, "sites": [["Cs", "2d", "1/3", "2/3", 0.4024], ["Al", "2c", 0, 0, 0.1906], ["Sb", "2d", "1/3", "2/3", 0.8546], ["O", "1a", 0, 0, 0], ["O", "6i", 0.1671, 0.8329, 0.7372]], "relaxed_in": "r²SCAN", "starting_structure": "a calculated one from the Materials Project"}, "ground_state": {"method": "r²SCAN", "program": "dft", "energy_above_hull_meV_per_atom": 0, "magnetic_order": "none"}, "notes_on_the_results": {"notes": ["The zone's boundary is listed only where a wave doubles the cell. The softest mode there has 45% of its kinetic energy on Cs, 38% on Sb and 12% on O, and moves the atoms mostly perpendicular to c."]}, "run_times": {"this_property": ["r²SCAN single point, 13 runs (13 atoms, 4×4×4 k-mesh): 11 to 23 s each on 4 vCPUs (AMD EPYC), summing to 4.3 min.", "r²SCAN single point, 32 runs (26 atoms, 32 k-points): 11 to 17 s each on 16 vCPUs (AMD EPYC), summing to 6.9 min.", "r²SCAN DFPT permittivity and Born charges with their ground state (13 atoms, 48 k-points, further k-points of its own for the field's response): 11 s on 16 vCPUs (AMD EPYC).", "phonopy, phonon spectrum and thermal properties from given force constants (13 atoms): 4 s on 4 vCPUs (AMD EPYC).", "phonopy, phonon density of states from given force constants (13 atoms): 2 s on 4 vCPUs (AMD EPYC).", "phonopy, phonon dispersion from given force constants (13 atoms): 2 s on 4 vCPUs (AMD EPYC).", "Together these used 2.2 vCPU-hours."]}}